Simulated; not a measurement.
{"series": "Capture at the levels of Cd_Ga–v_Ga in wurtzite GaN", "what_changes": "the charge", "about": "These values are gathered from the members' own records, and the series may have further members that aren't given here. A pair of members is compared in the methods that have both. The methods disagree on it if two put it in opposite orders, each by more than any stated margin, and it's otherwise too close to tell if one is within that margin. Signs are counted likewise. A percentage is null where the mean size is within the margin. Agreement between methods doesn't show that they're right.", "quantities": [{"quantity": "the level above the valence band, in eV", "methods_and_checks": ["DFT, in supercells of 120 to 224 sites, with the screened hybrid HSE06, r²SCAN with 1/ε∞ of exact exchange (DD-r²SCAN), the middle-range hybrid HISS and plain r²SCAN. Each has its own band edges and its own curves, along the line between the two charges' minima. A small v is a vacancy. HSE06's levels passed their lab check, missing 55 measured ones, mostly in Si, Ge and GaN, by 0.13 eV on average (10% of the gap), while HISS's and r²SCAN's failed it. HSE06's differences within a host missed by 0.14 eV, nearly their own mean size, its only three in oxides were about 0.4 eV too shallow, and no gate oxide or silicon nitride was checked."], "members": [{"member": "(+2/+1)", "note": "Its own record has further notes. It's outside the gap in r²SCAN. The search for starts, in HSE06 or r²SCAN, met a state well under its own lowest Cd_Ga–v_Ga(+2), at this charge or another, in which the host had rearranged further or another defect had formed. That state wasn't taken as a start. The search for starts, in HSE06 or r²SCAN, met a state well under its own lowest Cd_Ga–v_Ga(+1), at this charge or another, in which the host had rearranged further or another defect had formed. That state wasn't taken as a start.", "HSE06": 0.51, "DD-r²SCAN": 0.81, "HISS": 0.99, "r²SCAN": -0.03}, {"member": "(+1/0)", "note": "Its own record has further notes. The search for starts, in HSE06 or r²SCAN, met a state well under its own lowest Cd_Ga–v_Ga(+1), at this charge or another, in which the host had rearranged further or another defect had formed. That state wasn't taken as a start.", "HSE06": 1.06, "DD-r²SCAN": 1.35, "HISS": 1.51, "r²SCAN": 0.58}, {"member": "(-1/-2)", "note": "Its own record has further notes.", "HSE06": 1.72, "HISS": 2.15, "r²SCAN": 1.25}, {"member": "(-2/-3)", "note": "Its own record has further notes.", "HSE06": 2.11, "DD-r²SCAN": 2.41, "HISS": 2.56, "r²SCAN": 1.66}]}, {"quantity": "the mean of the two charges' relaxation energies, in eV", "methods_and_checks": ["DFT, in supercells of 120 to 224 sites, with the screened hybrid HSE06, r²SCAN with 1/ε∞ of exact exchange (DD-r²SCAN), the middle-range hybrid HISS and plain r²SCAN. Each has its own band edges and its own curves, along the line between the two charges' minima. A small v is a vacancy. These missed their lab check: 20 in HSE06, mostly in GaN, were too large by 0.17 eV on average (53% of their mean), as an offset and not a factor, though changes within a host were good to 28%."], "members": [{"member": "(+2/+1)", "note": "Its own record has further notes. r²SCAN's rests on an extended curve.", "HSE06": 0.65, "DD-r²SCAN": 0.69, "HISS": 0.76, "r²SCAN": 0.46}, {"member": "(+1/0)", "note": "Its own record has further notes.", "HSE06": 0.61, "DD-r²SCAN": 0.66, "r²SCAN": 0.44}, {"member": "(-1/-2)", "note": "Its own record has further notes.", "HSE06": 0.52, "DD-r²SCAN": 0.59, "HISS": 0.71, "r²SCAN": 0.35}, {"member": "(-2/-3)", "note": "Its own record has further notes.", "HSE06": 0.58, "DD-r²SCAN": 0.63, "HISS": 0.71}]}, {"quantity": "the classical barrier to capturing an electron, in eV, where the level is in the gap and the curves give one under 2.5", "methods_and_checks": ["DFT, in supercells of 120 to 224 sites, with the screened hybrid HSE06, r²SCAN with 1/ε∞ of exact exchange (DD-r²SCAN), the middle-range hybrid HISS and plain r²SCAN. Each has its own band edges and its own curves, along the line between the two charges' minima. A small v is a vacancy. These missed their lab check: half of 16 in HSE06 were 0.12 to 2.3 eV where the measured activation energy is under 0.09, so a high one doesn't show that the real capture is slow."], "members": [{"member": "(+2/+1)", "note": "Its own record has further notes. HSE06's is 1.6 to over 2.5, by where the extension begins. DD-r²SCAN's and HISS's rest on an extended curve. In HSE06 the range of the electron's barrier includes an extension from a point at which two orbitals seem to mix, which tends to be too high."}, {"member": "(+1/0)", "note": "Its own record has further notes."}, {"member": "(-1/-2)", "note": "Its own record has further notes. HSE06's is 0.4 to 0.8, by where the extension begins. DD-r²SCAN's and HISS's rest on an extended curve. In HSE06 the range of the electron's barrier includes an extension from a point at which two orbitals seem to mix, which tends to be too high. In r²SCAN the carrier moves to other atoms on the way to the conduction band, and the curves follow it."}, {"member": "(-2/-3)", "note": "Its own record has further notes. HSE06's and r²SCAN's rest on an extended curve.", "HSE06": 0.08, "r²SCAN": 0.03}]}, {"quantity": "the classical barrier to capturing a hole, in eV, where the level is in the gap and the curves give one under 2.5", "methods_and_checks": ["DFT, in supercells of 120 to 224 sites, with the screened hybrid HSE06, r²SCAN with 1/ε∞ of exact exchange (DD-r²SCAN), the middle-range hybrid HISS and plain r²SCAN. Each has its own band edges and its own curves, along the line between the two charges' minima. A small v is a vacancy. These missed their lab check: half of 16 in HSE06 were 0.12 to 2.3 eV where the measured activation energy is under 0.09, so a high one doesn't show that the real capture is slow."], "members": [{"member": "(+2/+1)", "note": "Its own record has further notes. DD-r²SCAN's rests on an extended curve.", "HSE06": 0.01, "DD-r²SCAN": 0.0, "HISS": 0.02}, {"member": "(+1/0)", "note": "Its own record has further notes. HSE06's is not found, as the level stops moving. HISS's rests on an extended curve. In HSE06 the carrier moves to other atoms on the way to the valence band, and the curves follow it.", "r²SCAN": 0.04}, {"member": "(-1/-2)", "note": "Its own record has further notes. HSE06's is 1.1 to 1.7, by where the extension begins. DD-r²SCAN's, HISS's and r²SCAN's rest on an extended curve."}, {"member": "(-2/-3)", "note": "Its own record has further notes. HSE06's is 1.1 to 2.1, by where the extension begins. DD-r²SCAN's, HISS's and r²SCAN's rest on an extended curve. In HSE06 the range of the hole's barrier includes an extension from a point at which two orbitals seem to mix, which tends to be too high."}]}]}